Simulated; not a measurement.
{"formula": "Li2CaNpBr8", "space_group": "P-1", "property": "relaxed structure and formation energy", "method": {"name": "r²SCAN+rVV10", "program": "dft", "known_error": "On compounds of Pa to Cm in our tests, with or without rVV10, it missed over 50 measured formation enthalpies by 0.07 to 0.08 eV per atom and 147 volumes by 2.2% on average."}, "notes": ["A learned potential took the relaxation's first steps, and DFT finished it. No distortion of lower symmetry was looked for, except any that an order of spins or orbitals brings, so the crystal may be unstable against one.", "The values with spin–orbit coupling rest on a further run, with no atom moved and the spins started along c. All the others leave it out. With Pa to Cm we haven't tested the coupling's effect on the formation energy against measurement, and it can differ much between functionals and between programs.", "The hull is built from a list of measured and predicted phases of these elements, in the same method. Most of those were relaxed by a learned potential and then loosely by DFT, which in a few left the potential's cell as it was.", "In our tests the cohesive energies of Th to Cm missed by up to 1 eV per atom.", "A label such as Br1 counts that element's sites, in the structure's order.", "The formation energy is relative to bcc Li, fcc Ca, α-Np and solid Br₂.", "Our list of phases has no other structure of this formula, so none was compared.", "A partly filled 5f shell has several states in r²SCAN, and a calculation can end in one that is up to 0.1 eV per atom above the lowest, with another gap and another ranking of the magnetic orders.", "The moments on neptunium are the spins alone, without the orbital moment, which opposes the spin and is usually as large or larger. The real moments on neptunium, and their order, may be quite different, or they may vanish.", "Neptunium has no stable isotope, so this crystal is radioactive.", "r²SCAN+rVV10 can choose the wrong magnetic order, or give one to a crystal that really has none."], "caution": "Some of these results are doubtful; see the notes after them.", "structure": {"cell": {"a": 6.785, "b": 6.851, "c": 8.479, "alpha": 72.98, "beta": 89.7, "gamma": 77.85}, "sites": [["Li", "2i", 0.4553, 0.3526, 0.1746], ["Ca", "1a", 0, 0, 0], ["Np", "1b", 0, 0, 0.5], ["Br", "2i", 0.099, 0.2607, 0.1978], ["Br", "2i", 0.1225, 0.2325, 0.682], ["Br", "2i", 0.3779, 0.7518, 0.539], ["Br", "2i", 0.394, 0.7427, 0.0669]], "relaxed_in": "r²SCAN+rVV10", "before_relaxation": {"source": "a calculated one from the Alexandria database", "space_group": "P-1", "cell": {"a": 7.019, "b": 7.237, "c": 8.649, "alpha": 73.38, "beta": 89.44, "gamma": 77.25}, "sites": [["Li", "2i", 0.4545, 0.3564, 0.1725], ["Ca", "1a", 0, 0, 0], ["Np", "1b", 0, 0, 0.5], ["Br", "2i", 0.1192, 0.2322, 0.2061], ["Br", "2i", 0.122, 0.2143, 0.6843], ["Br", "2i", 0.3613, 0.7462, 0.5506], ["Br", "2i", 0.3761, 0.7312, 0.0618]]}}, "values": {"formation_energy_eV_per_atom": -1.805, "energy_above_hull_meV_per_atom": 42, "cohesive_energy_eV_per_atom": 3.66, "band_gap_eV": 1.59, "gap_is_direct": false, "least_direct_gap_eV": 1.63, "density_g_per_cm3": 4.2, "volume_Å3_per_atom": 30.65, "magnetic_order": "ferromagnetic", "kind_of_order_is_decided_in_this_method": false, "net_moment_μB_per_formula_unit": 3.0, "formation_energy_with_spin_orbit_eV_per_atom": -1.8, "band_gap_with_spin_orbit_eV": 1.52, "dimensions_of_bonding": 3, "is_polar": false, "nearest_neighbours_Å": {"Li–Br": 2.48, "Np–Br": 2.72, "Ca–Br": 2.83}, "neighbours": {"Li": "4 Br at 2.48 to 2.62 Å [LiBr₄ tetrahedron, angles 100 to 126°]", "Ca": "6 Br (2 at 2.83, 2 at 2.92 and 2 at 2.95 Å) [CaBr₆ octahedron, angles 82 to 98°]", "Np": "6 Br (2 at 2.72, 2 at 2.76 and 2 at 2.83 Å) [NpBr₆ octahedron]", "Br1": "1 Li at 2.62 Å, 1 Np at 2.83 Å and 1 Ca at 2.95 Å", "Br2": "1 Np at 2.76 Å and 1 Ca at 2.92 Å", "Br3": "1 Li at 2.52 Å and 1 Np at 2.72 Å", "Br4": "2 Li at 2.48 and 2.50 Å (80° apart) and 1 Ca at 2.83 Å"}, "shortest_distances_of_other_pairs_Å": {"Li–Li": 3.2}, "lowest_mixture_of_other_formulas": [{"formula": "Li2NpBr6", "space_group": "P-31c", "share_of_atoms": 0.75, "formation_energy_eV_per_atom": -1.696, "structure_is_by_analogy": true}, {"formula": "CaBr2", "space_group": "R-3m", "share_of_atoms": 0.25, "formation_energy_eV_per_atom": -2.298, "structure_is_from": "Alexandria"}], "energy_above_that_mixture_meV_per_atom": 42}, "notes_on_the_results": {"notes": ["Another state ties with parallel spins, which are shown by convention.", "The lowest orders that were compared lie within 1 meV per magnetic atom of each other, so in this method the crystal would order only below about 10 K, if at all, unless other pairs of spins couple more strongly.", "Through its 4 Br, Li shares an edge with 1 Li, and corners with 3 Ca and 2 Np. Through its 6 Br, Ca shares edges with 2 Np, and corners with 6 Li. Through its 6 Br, Np shares edges with 2 Ca, and corners with 4 Li.", "The CaBr₂ in the mixture lies 7 meV per atom below a measured form, which is in space group Pnnm (COD 4031227).", "The magnetic order is undecided, since the lowest states are too close to rank with confidence.", "The gap depends on the order: in r²SCAN+rVV10 and on the same k-points, another state, with opposed spins and no net moment, has a gap that is 0.08 eV wider.", "The band gap is indirect, from the zone-boundary point k = (0, 0.5, 0) to the zone-boundary point k = (0, 0, 0.5). Both edges of the gap belong to the majority spin. The least direct gap within one spin lies at the zone-boundary point k = (0, 0, 0.5). r²SCAN puts the filled 5f levels of neptunium too high and the empty ones too low, so the real gap may be much wider than r²SCAN's, as it was by 1.5 to 2 eV in our tests of three dioxides. Here k is in the reciprocal axes of the conventional cell."]}, "run_times": {"relaxation_and_ground_state": ["The learned potential PET-OMat, first guess at the structure, which DFT may not use (12 atoms): 10 s on 4 vCPUs (Intel Xeon).", "r²SCAN+rVV10 single point, 18 runs (spin-polarised): from 38 s (12 atoms, 36 k-points, light settings) to 3.8 min (12 atoms, 32 k-points) on 16 vCPUs (Intel Xeon), summing to 26 min.", "r²SCAN+rVV10 single point (12 atoms, 36 k-points, light settings): 75 s on 4 vCPUs (Intel Xeon).", "r²SCAN+rVV10 relaxation (12 atoms, 32 k-points, spin-polarised, 7 steps): 3.6 min on 16 vCPUs (Intel Xeon).", "r²SCAN+rVV10 single point with band energies, 4 runs (12 atoms, spin-polarised): from 1.8 min (18 k-points, bands at 15 k-points) to 2.9 min (120 k-points, bands at 107 k-points) on 16 vCPUs (Intel Xeon), summing to 9.3 min.", "r²SCAN+rVV10+SOC single point with band energies (12 atoms, 18 k-points, bands at 15 k-points): 2.4 min on 16 vCPUs (Intel Xeon).", "Together these used 11 vCPU-hours."]}}